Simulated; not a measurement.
{"material": "amorphous Mg₀.₇Hf₀.₃O₁.₃ on 4H-SiC", "family": "amorphous insulators on GaN and silicon carbide", "design": {"channel": "4H-SiC", "host": "Mg", "guest": "Hf", "share": 0.3, "nitrogen": 0}, "what": "one periodic stack of amorphous Mg₀.₇Hf₀.₃O₁.₃ and 4H-SiC(0001), with two interfaces", "formula": "Hf14Mg33C120H24O73Si120", "method": "Quenched from the melt with the learned potential PET-MAD, and partly relaxed in r²SCAN with the channel's inner planes held. The barriers use this stack's line-up, HSE06 edges for the channel, and dielectric-dependent PBE0 edges for the vibrating glass. The channel is two mirrored halves, whose backs are capped with hydrogen and face each other across a gap.", "check_against_measurements": {"summary": "Barriers for holes were compared with 18 photoemission values from three groups, mostly of simple oxides on GaN. A change of insulator within one group's values was 0.63 eV off, against 1.03 eV for predicting no change, but among the metal oxides alone it was hardly better than predicting no change. Barriers for electrons failed the same check (1.6 eV off, no better than no change), and oxynitrides, the interface's own dipole and the other properties are unchecked.", "properties": {"barrier for holes": {"bar": "missed, with an error in a change of 0.63 eV, where 0.5 was allowed and predicting no change gives 1.03", "least_change_taken_as_resolved": "0.65 eV"}}, "failed": {"barrier for electrons": "an error in a change of 1.63 eV, against a bar of 0.50 and 1.60 for predicting no change"}}, "known_limit": "Against 12 measured cases on GaN and SiC, ten of this method's conduction edges were within about 0.8 eV, as often high as low. MgO's was about 3 eV too low, and that of an oxide of Al and Ti 1.5 eV too high. So a change in the barrier for electrons between insulators was no better than predicting none.", "caveats": ["By our own rule, a cell is partly crystallised if its cations' strongest Bragg peak is over half a perfect crystal's. Glassy ones have 0.15 to 0.4 of it, and some lie between.", "The hybrid's gaps of these glasses can miss those of real films by about 2 eV either way. Silica's is 9.9 eV against a measured 8.9 (Afanas'ev and Stesmans, 2000), and MgO's barriers on GaN are 2.3 eV for holes and 0.1 for electrons, against a measured 1.2 and 2.8 (Supardan and colleagues, 2019)."], "why_null": "On GaN, this method put the conduction edge about 3 eV too low for MgO, and 1.5 eV too high for an oxide of Al and Ti, so it gives no barrier for electrons for insulators like those.", "quench_ps": 13.8, "partly_crystallised": false, "strongest_bragg_peak_of_the_cations": 0.412, "barriers_ev": {"electrons": null, "holes": 2.715}, "r2scan_gap_at_one_k_point_ev": 2.526, "largest_force_left_ev_angstrom": 0.143, "structure_from_learned_potential": {"lattice_angstrom": [[9.228, 5.328, 0.0], [-9.228, 5.328, 0.0], [0.0, 0.0, 46.086]], "sites_fractional": [["Si", 0.9977, 0.4992, 0.5952], ["Si", 0.1646, 0.8318, 0.5941], ["Si", 0.9995, 0.9997, 0.5951], ["Si", 0.1669, 0.3332, 0.5939], ["Si", 0.3319, 0.6658, 0.5948], ["Si", 0.3321, 0.1644, 0.5949], ["Si", 0.4991, 0.5004, 0.5949], ["Si", 0.6665, 0.8325, 0.5947], ["Si", 0.4987, 0.9993, 0.5936], ["Si", 0.6667, 0.3337, 0.5951], ["Si", 0.8309, 0.6648, 0.5955], ["Si", 0.8316, 0.1646, 0.5934], ["C", 0.1651, 0.6655, 0.5813], ["C", 0.3318, 0.9988, 0.5807], ["C", 0.1664, 0.1659, 0.5813], ["C", 0.333, 0.4995, 0.5809], ["C", 0.4992, 0.8327, 0.5813], ["C", 0.4992, 0.3326, 0.5818], ["C", 0.6656, 0.6652, 0.5812], ["C", 0.8333, 0.9994, 0.5808], ["C", 0.6658, 0.1671, 0.581], ["C", 0.8317, 0.4996, 0.5813], ["C", 0.9975, 0.832, 0.5815], ["C", 0.9995, 0.3326, 0.5811], ["Si", 0.1663, 0.6663, 0.5402], ["Si", 0.3329, 0.9998, 0.5398], ["Si", 0.1665, 0.1664, 0.5401], ["Si", 0.3334, 0.5, 0.5399], ["Si", 0.4997, 0.8331, 0.5401], ["Si", 0.4999, 0.3334, 0.5403], ["Si", 0.6665, 0.6663, 0.5401], ["Si", 0.8335, 0.9998, 0.5399], ["Si", 0.6665, 0.167, 0.5398], ["Si", 0.8329, 0.5001, 0.5402], ["Si", 0.9992, 0.8329, 0.5402], ["Si", 1.0, 0.3333, 0.54], ["C", 0.1667, 0.5, 0.5265], ["C", 0.3333, 0.8333, 0.5265], ["C", 0.1667, 1.0, 0.5265], ["C", 0.3333, 0.3333, 0.5265], ["C", 0.5, 0.6667, 0.5265], ["C", 0.5, 0.1667, 0.5265], ["C", 0.6667, 0.5, 0.5265], ["C", 0.8333, 0.8333, 0.5265], ["C", 0.6667, 1.0, 0.5265], ["C", 0.8333, 0.3333, 0.5265], ["C", 0.0, 0.6667, 0.5265], ["C", 0.0, 0.1667, 0.5265], ["Si", 0.1667, 0.5, 0.4854], ["Si", 0.3333, 0.8333, 0.4854], ["Si", 0.1667, 1.0, 0.4854], ["Si", 0.3333, 0.3333, 0.4854], ["Si", 0.5, 0.6667, 0.4854], ["Si", 0.5, 0.1667, 0.4854], ["Si", 0.6667, 0.5, 0.4854], ["Si", 0.8333, 0.8333, 0.4854], ["Si", 0.6667, 1.0, 0.4854], ["Si", 0.8333, 0.3333, 0.4854], ["Si", 0.0, 0.6667, 0.4854], ["Si", 0.0, 0.1667, 0.4854], ["C", 0.1667, 0.6667, 0.4717], ["C", 0.3333, 0.0, 0.4717], ["C", 0.1667, 0.1667, 0.4717], ["C", 0.3333, 0.5, 0.4717], ["C", 0.5, 0.8333, 0.4717], ["C", 0.5, 0.3333, 0.4717], ["C", 0.6667, 0.6667, 0.4717], ["C", 0.8333, 0.0, 0.4717], ["C", 0.6667, 0.1667, 0.4717], ["C", 0.8333, 0.5, 0.4717], ["C", 0.0, 0.8333, 0.4717], ["C", 0.0, 0.3333, 0.4717], ["Si", 0.1667, 0.6667, 0.4307], ["Si", 0.3333, 0.0, 0.4307], ["Si", 0.1667, 0.1667, 0.4307], ["Si", 0.3333, 0.5, 0.4307], ["Si", 0.5, 0.8333, 0.4307], ["Si", 0.5, 0.3333, 0.4307], ["Si", 0.6667, 0.6667, 0.4307], ["Si", 0.8333, 0.0, 0.4307], ["Si", 0.6667, 0.1667, 0.4307], ["Si", 0.8333, 0.5, 0.4307], ["Si", 0.0, 0.8333, 0.4307], ["Si", 0.0, 0.3333, 0.4307], ["C", 1.0, 0.5, 0.4172], ["C", 0.1667, 0.8333, 0.4172], ["C", 0.0, 0.0, 0.4172], ["C", 0.1667, 0.3333, 0.4172], ["C", 0.3333, 0.6667, 0.4172], ["C", 0.3333, 0.1667, 0.4172], ["C", 0.5, 0.5, 0.4172], ["C", 0.6667, 0.8333, 0.4172], ["C", 0.5, 1.0, 0.4172], ["C", 0.6667, 0.3333, 0.4172], ["C", 0.8333, 0.6667, 0.4172], ["C", 0.8333, 0.1667, 0.4172], ["Si", 1.0, 0.5, 0.3761], ["Si", 0.1667, 0.8333, 0.3761], ["Si", 0.0, 0.0, 0.3761], ["Si", 0.1667, 0.3333, 0.3761], ["Si", 0.3333, 0.6667, 0.3761], ["Si", 0.3333, 0.1667, 0.3761], ["Si", 0.5, 0.5, 0.3761], ["Si", 0.6667, 0.8333, 0.3761], ["Si", 0.5, 1.0, 0.3761], ["Si", 0.6667, 0.3333, 0.3761], ["Si", 0.8333, 0.6667, 0.3761], ["Si", 0.8333, 0.1667, 0.3761], ["C", 0.1667, 0.6667, 0.3624], ["C", 0.3333, 0.0, 0.3624], ["C", 0.1667, 0.1667, 0.3624], ["C", 0.3333, 0.5, 0.3624], ["C", 0.5, 0.8333, 0.3624], ["C", 0.5, 0.3333, 0.3624], ["C", 0.6667, 0.6667, 0.3624], ["C", 0.8333, 0.0, 0.3624], ["C", 0.6667, 0.1667, 0.3624], ["C", 0.8333, 0.5, 0.3624], ["C", 0.0, 0.8333, 0.3624], ["C", 0.0, 0.3333, 0.3624], ["H", 0.1667, 0.6667, 0.3392], ["H", 0.3333, 0.0, 0.3392], ["H", 0.1667, 0.1667, 0.3392], ["H", 0.3333, 0.5, 0.3392], ["H", 0.5, 0.8333, 0.3392], ["H", 0.5, 0.3333, 0.3392], ["H", 0.6667, 0.6667, 0.3392], ["H", 0.8333, 0.0, 0.3392], ["H", 0.6667, 0.1667, 0.3392], ["H", 0.8333, 0.5, 0.3392], ["H", 0.0, 0.8333, 0.3392], ["H", 0.0, 0.3333, 0.3392], ["Si", 0.0032, 0.5093, 0.999], ["Si", 0.1719, 0.8406, 0.001], ["Si", 0.0044, 0.0053, 0.9999], ["Si", 0.1672, 0.3365, 0.9983], ["Si", 0.3329, 0.6676, 0.9983], ["Si", 0.3335, 0.1708, 0.0006], ["Si", 0.5021, 0.5052, 0.0001], ["Si", 0.6719, 0.8355, 0.9979], ["Si", 0.5069, 0.0095, 0.9996], ["Si", 0.6654, 0.338, 0.0014], ["Si", 0.8389, 0.6756, 0.0039], ["Si", 0.8354, 0.1748, 0.9979], ["C", 0.1699, 0.6713, 0.0133], ["C", 0.3391, 0.0059, 0.0139], ["C", 0.1676, 0.1709, 0.0136], ["C", 0.3344, 0.504, 0.0131], ["C", 0.503, 0.837, 0.0111], ["C", 0.5, 0.3377, 0.0141], ["C", 0.6683, 0.6718, 0.0142], ["C", 0.8346, 0.0052, 0.0118], ["C", 0.67, 0.1727, 0.0137], ["C", 0.8349, 0.5036, 0.014], ["C", 0.0065, 0.8413, 0.0152], ["C", 0.0008, 0.3395, 0.0122], ["Si", 0.1673, 0.6668, 0.0544], ["Si", 0.3345, 0.0011, 0.0547], ["Si", 0.1666, 0.1675, 0.0544], ["Si", 0.3331, 0.5006, 0.0541], ["Si", 0.5005, 0.8336, 0.0537], ["Si", 0.4996, 0.334, 0.0549], ["Si", 0.6663, 0.6678, 0.0549], ["Si", 0.8333, 0.001, 0.0538], ["Si", 0.6674, 0.1675, 0.0546], ["Si", 0.8338, 0.5, 0.055], ["Si", 0.0017, 0.8354, 0.0554], ["Si", 0.0, 0.3343, 0.0538], ["C", 0.1667, 0.5, 0.0682], ["C", 0.3333, 0.8333, 0.0682], ["C", 0.1667, 1.0, 0.0682], ["C", 0.3333, 0.3333, 0.0682], ["C", 0.5, 0.6667, 0.0682], ["C", 0.5, 0.1667, 0.0682], ["C", 0.6667, 0.5, 0.0682], ["C", 0.8333, 0.8333, 0.0682], ["C", 0.6667, 1.0, 0.0682], ["C", 0.8333, 0.3333, 0.0682], ["C", 0.0, 0.6667, 0.0682], ["C", 0.0, 0.1667, 0.0682], ["Si", 0.1667, 0.5, 0.1093], ["Si", 0.3333, 0.8333, 0.1093], ["Si", 0.1667, 1.0, 0.1093], ["Si", 0.3333, 0.3333, 0.1093], ["Si", 0.5, 0.6667, 0.1093], ["Si", 0.5, 0.1667, 0.1093], ["Si", 0.6667, 0.5, 0.1093], ["Si", 0.8333, 0.8333, 0.1093], ["Si", 0.6667, 1.0, 0.1093], ["Si", 0.8333, 0.3333, 0.1093], ["Si", 0.0, 0.6667, 0.1093], ["Si", 0.0, 0.1667, 0.1093], ["C", 0.1667, 0.6667, 0.123], ["C", 0.3333, 0.0, 0.123], ["C", 0.1667, 0.1667, 0.123], ["C", 0.3333, 0.5, 0.123], ["C", 0.5, 0.8333, 0.123], ["C", 0.5, 0.3333, 0.123], ["C", 0.6667, 0.6667, 0.123], ["C", 0.8333, 0.0, 0.123], ["C", 0.6667, 0.1667, 0.123], ["C", 0.8333, 0.5, 0.123], ["C", 0.0, 0.8333, 0.123], ["C", 0.0, 0.3333, 0.123], ["Si", 0.1667, 0.6667, 0.1639], ["Si", 0.3333, 0.0, 0.1639], ["Si", 0.1667, 0.1667, 0.1639], ["Si", 0.3333, 0.5, 0.1639], ["Si", 0.5, 0.8333, 0.1639], ["Si", 0.5, 0.3333, 0.1639], ["Si", 0.6667, 0.6667, 0.1639], ["Si", 0.8333, 0.0, 0.1639], ["Si", 0.6667, 0.1667, 0.1639], ["Si", 0.8333, 0.5, 0.1639], ["Si", 0.0, 0.8333, 0.1639], ["Si", 0.0, 0.3333, 0.1639], ["C", 1.0, 0.5, 0.1774], ["C", 0.1667, 0.8333, 0.1774], ["C", 0.0, 0.0, 0.1774], ["C", 0.1667, 0.3333, 0.1774], ["C", 0.3333, 0.6667, 0.1774], ["C", 0.3333, 0.1667, 0.1774], ["C", 0.5, 0.5, 0.1774], ["C", 0.6667, 0.8333, 0.1774], ["C", 0.5, 1.0, 0.1774], ["C", 0.6667, 0.3333, 0.1774], ["C", 0.8333, 0.6667, 0.1774], ["C", 0.8333, 0.1667, 0.1774], ["Si", 1.0, 0.5, 0.2185], ["Si", 0.1667, 0.8333, 0.2185], ["Si", 0.0, 0.0, 0.2185], ["Si", 0.1667, 0.3333, 0.2185], ["Si", 0.3333, 0.6667, 0.2185], ["Si", 0.3333, 0.1667, 0.2185], ["Si", 0.5, 0.5, 0.2185], ["Si", 0.6667, 0.8333, 0.2185], ["Si", 0.5, 1.0, 0.2185], ["Si", 0.6667, 0.3333, 0.2185], ["Si", 0.8333, 0.6667, 0.2185], ["Si", 0.8333, 0.1667, 0.2185], ["C", 0.1667, 0.6667, 0.2322], ["C", 0.3333, 0.0, 0.2322], ["C", 0.1667, 0.1667, 0.2322], ["C", 0.3333, 0.5, 0.2322], ["C", 0.5, 0.8333, 0.2322], ["C", 0.5, 0.3333, 0.2322], ["C", 0.6667, 0.6667, 0.2322], ["C", 0.8333, 0.0, 0.2322], ["C", 0.6667, 0.1667, 0.2322], ["C", 0.8333, 0.5, 0.2322], ["C", 0.0, 0.8333, 0.2322], ["C", 0.0, 0.3333, 0.2322], ["H", 0.1667, 0.6667, 0.2554], ["H", 0.3333, 0.0, 0.2554], ["H", 0.1667, 0.1667, 0.2554], ["H", 0.3333, 0.5, 0.2554], ["H", 0.5, 0.8333, 0.2554], ["H", 0.5, 0.3333, 0.2554], ["H", 0.6667, 0.6667, 0.2554], ["H", 0.8333, 0.0, 0.2554], ["H", 0.6667, 0.1667, 0.2554], ["H", 0.8333, 0.5, 0.2554], ["H", 0.0, 0.8333, 0.2554], ["H", 0.0, 0.3333, 0.2554], ["O", 0.8291, 0.6619, 0.6316], ["Mg", 0.9479, 0.0071, 0.7065], ["O", 0.1652, 0.3355, 0.9639], ["O", 0.9359, 0.4794, 0.8034], ["O", 0.8211, 0.185, 0.9624], ["O", 0.0105, 0.8415, 0.7968], ["Hf", 0.3161, 0.5087, 0.6592], ["O", 0.9226, 0.6975, 0.8546], ["O", 0.4276, 0.7101, 0.8463], ["O", 0.9984, 0.9923, 0.9645], ["Hf", 0.3966, 0.4007, 0.8717], ["O", 0.6992, 0.3688, 0.8607], ["Mg", 0.5507, 0.6292, 0.93], ["O", 0.8536, 0.0947, 0.731], ["O", 0.8553, 0.0228, 0.7875], ["Mg", 0.0168, 0.1328, 0.7613], ["Hf", 0.665, 0.156, 0.6595], ["O", 0.4973, 0.0075, 0.6295], ["Hf", 0.1419, 0.7022, 0.9326], ["Mg", 0.6634, 0.677, 0.6542], ["Mg", 0.2006, 0.1893, 0.8292], ["O", 0.4918, 0.6416, 0.683], ["O", 0.5304, 0.925, 0.7872], ["O", 0.4927, 0.1546, 0.677], ["O", 0.7214, 0.6174, 0.9195], ["O", 0.9863, 0.4884, 0.6302], ["O", 0.1675, 0.3349, 0.6303], ["O", 0.1408, 0.4703, 0.6839], ["O", 0.8381, 0.8413, 0.6799], ["Mg", 0.0149, 0.4777, 0.765], ["Mg", 0.7169, 0.9463, 0.8884], ["O", 0.0044, 0.5374, 0.9632], ["O", 0.3311, 0.1601, 0.6308], ["O", 0.0343, 0.0177, 0.8443], ["Mg", 0.023, 0.684, 0.816], ["O", 0.2936, 0.9372, 0.7545], ["Mg", 0.454, 0.3324, 0.9418], ["Hf", 0.5788, 0.6454, 0.7632], ["Hf", 0.3274, 0.7769, 0.7674], ["O", 0.6662, 0.4909, 0.6871], ["O", 0.336, 0.1685, 0.9653], ["O", 0.2225, 0.7158, 0.8045], ["Hf", 0.7846, 0.5516, 0.8834], ["O", 0.712, 0.9023, 0.8452], ["Mg", 0.8312, 0.6939, 0.7044], ["O", 0.9955, 0.1696, 0.6792], ["O", 0.1942, 0.1867, 0.7869], ["O", 0.3288, 0.667, 0.9618], ["Mg", 0.4917, 0.8482, 0.9427], ["Mg", 0.9978, 0.8289, 0.655], ["O", 0.4198, 0.948, 0.8609], ["Hf", 0.544, 0.9281, 0.8296], ["Mg", 0.7862, 0.3392, 0.8263], ["Mg", 0.5959, 0.6891, 0.8407], ["O", 0.0063, 0.7642, 0.9138], ["O", 0.6814, 0.7099, 0.8023], ["Hf", 0.8735, 0.8372, 0.9379], ["Hf", 0.5363, 0.1588, 0.8721], ["O", 0.6766, 0.8333, 0.6296], ["O", 0.4566, 0.4456, 0.7453], ["Mg", 0.8258, 0.9915, 0.6538], ["Mg", 0.485, 0.4737, 0.7044], ["O", 0.6616, 0.3438, 0.9651], ["Hf", 0.3259, 0.9702, 0.6585], ["Mg", 0.996, 0.3304, 0.6507], ["Mg", 0.1679, 0.1668, 0.6574], ["Mg", 0.2799, 0.5728, 0.8207], ["Mg", 0.1649, 0.9926, 0.7738], ["O", 0.0893, 0.3397, 0.7493], ["O", 0.6748, 0.8236, 0.9611], ["O", 0.5528, 0.7967, 0.7405], ["Mg", 0.2127, 0.9615, 0.7182], ["O", 0.332, 0.8669, 0.9188], ["O", 0.8509, 0.6895, 0.969], ["O", 0.5993, 0.5502, 0.8657], ["O", 0.9819, 0.6726, 0.6852], ["Mg", 0.2348, 0.4737, 0.9346], ["O", 0.6454, 0.1421, 0.8338], ["Hf", 0.9578, 0.2937, 0.713], ["O", 0.3298, 0.6549, 0.63], ["O", 0.5036, 0.2033, 0.9155], ["Mg", 0.0051, 0.8863, 0.8766], ["O", 0.6653, 0.9962, 0.6791], ["O", 0.3731, 0.5842, 0.7827], ["O", 0.521, 0.0251, 0.9631], ["O", 0.1712, 0.9965, 0.6783], ["O", 0.8262, 0.1601, 0.6296], ["O", 0.3401, 0.3434, 0.6766], ["O", 0.2657, 0.3964, 0.8411], ["O", 0.4984, 0.5023, 0.6311], ["Mg", 0.3509, 0.0238, 0.9433], ["Mg", 0.3692, 0.7616, 0.8857], ["Mg", 0.7191, 0.442, 0.7276], ["Mg", 0.8471, 0.5065, 0.6579], ["O", 0.1658, 0.8387, 0.6298], ["O", 0.075, 0.0092, 0.7368], ["O", 0.1853, 0.8525, 0.9657], ["O", 0.1945, 0.5879, 0.9063], ["O", 0.8397, 0.3224, 0.6781], ["Mg", 0.2774, 0.3808, 0.7666], ["Hf", 0.8788, 0.8995, 0.8149], ["Hf", 0.7033, 0.2216, 0.9334], ["O", 0.8802, 0.93, 0.9008], ["O", 0.3781, 0.4321, 0.9135], ["O", 0.666, 0.3325, 0.6314], ["O", 0.859, 0.3842, 0.7356], ["O", 0.5429, 0.7827, 0.9073], ["O", 0.8162, 0.4198, 0.914], ["Mg", 0.8125, 0.5254, 0.9479], ["O", 0.1698, 0.6379, 0.7415], ["O", 0.6765, 0.1065, 0.8973], ["Mg", 0.5137, 0.8254, 0.6982], ["O", 0.5065, 0.5057, 0.9648], ["Mg", 0.1421, 0.6485, 0.6994], ["Mg", 0.6978, 0.9874, 0.76], ["Mg", 0.4973, 0.3284, 0.6548], ["O", 0.3761, 0.2143, 0.8597], ["O", 0.3248, 0.8386, 0.6899], ["O", 0.0019, 0.0025, 0.6309], ["O", 0.7364, 0.6288, 0.7412]]}, "structure_after_r2scan": {"lattice_angstrom": [[9.228, 5.328, 0.0], [-9.228, 5.328, 0.0], [0.0, 0.0, 46.086]], "sites_fractional": [["Si", 0.9967, 0.4971, 0.5954], ["Si", 0.163, 0.8293, 0.5943], ["Si", 0.9983, 0.9981, 0.5951], ["Si", 0.1659, 0.3315, 0.5943], ["Si", 0.331, 0.6628, 0.5956], ["Si", 0.3308, 0.1619, 0.5948], ["Si", 0.4977, 0.4981, 0.595], ["Si", 0.6656, 0.8284, 0.5955], ["Si", 0.4975, 0.9963, 0.5938], ["Si", 0.6654, 0.3302, 0.5946], ["Si", 0.8309, 0.6634, 0.5953], ["Si", 0.8301, 0.1622, 0.5938], ["C", 0.1646, 0.6636, 0.5817], ["C", 0.3308, 0.9963, 0.5809], ["C", 0.1655, 0.1644, 0.5814], ["C", 0.3318, 0.4976, 0.581], ["C", 0.4987, 0.83, 0.5818], ["C", 0.498, 0.3304, 0.5818], ["C", 0.6649, 0.6628, 0.5812], ["C", 0.8316, 0.9969, 0.5812], ["C", 0.6646, 0.1638, 0.5809], ["C", 0.8312, 0.4977, 0.5813], ["C", 0.9972, 0.8309, 0.5814], ["C", 0.9982, 0.3306, 0.5814], ["Si", 0.1663, 0.666, 0.5404], ["Si", 0.3327, 0.9993, 0.5399], ["Si", 0.1664, 0.1662, 0.5402], ["Si", 0.3332, 0.4997, 0.5401], ["Si", 0.4997, 0.8325, 0.5404], ["Si", 0.4996, 0.333, 0.5403], ["Si", 0.6664, 0.6659, 0.5403], ["Si", 0.833, 0.9993, 0.5402], ["Si", 0.6663, 0.1662, 0.5399], ["Si", 0.8329, 0.4998, 0.5402], ["Si", 0.9991, 0.8328, 0.5402], ["Si", 0.9998, 0.333, 0.5402], ["C", 0.1667, 0.5, 0.5265], ["C", 0.3333, 0.8333, 0.5265], ["C", 0.1667, 1.0, 0.5265], ["C", 0.3333, 0.3333, 0.5265], ["C", 0.5, 0.6667, 0.5265], ["C", 0.5, 0.1667, 0.5265], ["C", 0.6667, 0.5, 0.5265], ["C", 0.8333, 0.8333, 0.5265], ["C", 0.6667, 1.0, 0.5265], ["C", 0.8333, 0.3333, 0.5265], ["C", 0.0, 0.6667, 0.5265], ["C", 0.0, 0.1667, 0.5265], ["Si", 0.1667, 0.5, 0.4854], ["Si", 0.3333, 0.8333, 0.4854], ["Si", 0.1667, 1.0, 0.4854], ["Si", 0.3333, 0.3333, 0.4854], ["Si", 0.5, 0.6667, 0.4854], ["Si", 0.5, 0.1667, 0.4854], ["Si", 0.6667, 0.5, 0.4854], ["Si", 0.8333, 0.8333, 0.4854], ["Si", 0.6667, 1.0, 0.4854], ["Si", 0.8333, 0.3333, 0.4854], ["Si", 0.0, 0.6667, 0.4854], ["Si", 0.0, 0.1667, 0.4854], ["C", 0.1667, 0.6667, 0.4717], ["C", 0.3333, 0.0, 0.4717], ["C", 0.1667, 0.1667, 0.4717], ["C", 0.3333, 0.5, 0.4717], ["C", 0.5, 0.8333, 0.4717], ["C", 0.5, 0.3333, 0.4717], ["C", 0.6667, 0.6667, 0.4717], ["C", 0.8333, 0.0, 0.4717], ["C", 0.6667, 0.1667, 0.4717], ["C", 0.8333, 0.5, 0.4717], ["C", 0.0, 0.8333, 0.4717], ["C", 0.0, 0.3333, 0.4717], ["Si", 0.1667, 0.6667, 0.4307], ["Si", 0.3333, 0.0, 0.4307], ["Si", 0.1667, 0.1667, 0.4307], ["Si", 0.3333, 0.5, 0.4307], ["Si", 0.5, 0.8333, 0.4307], ["Si", 0.5, 0.3333, 0.4307], ["Si", 0.6667, 0.6667, 0.4307], ["Si", 0.8333, 0.0, 0.4307], ["Si", 0.6667, 0.1667, 0.4307], ["Si", 0.8333, 0.5, 0.4307], ["Si", 0.0, 0.8333, 0.4307], ["Si", 0.0, 0.3333, 0.4307], ["C", 1.0, 0.5, 0.4172], ["C", 0.1667, 0.8333, 0.4172], ["C", 0.0, 0.0, 0.4172], ["C", 0.1667, 0.3333, 0.4172], ["C", 0.3333, 0.6667, 0.4172], ["C", 0.3333, 0.1667, 0.4172], ["C", 0.5, 0.5, 0.4172], ["C", 0.6667, 0.8333, 0.4172], ["C", 0.5, 1.0, 0.4172], ["C", 0.6667, 0.3333, 0.4172], ["C", 0.8333, 0.6667, 0.4172], ["C", 0.8333, 0.1667, 0.4172], ["Si", 1.0, 0.5, 0.3761], ["Si", 0.1667, 0.8333, 0.3761], ["Si", 0.0, 0.0, 0.3761], ["Si", 0.1667, 0.3333, 0.3761], ["Si", 0.3333, 0.6667, 0.3761], ["Si", 0.3333, 0.1667, 0.3761], ["Si", 0.5, 0.5, 0.3761], ["Si", 0.6667, 0.8333, 0.3761], ["Si", 0.5, 1.0, 0.3761], ["Si", 0.6667, 0.3333, 0.3761], ["Si", 0.8333, 0.6667, 0.3761], ["Si", 0.8333, 0.1667, 0.3761], ["C", 0.1667, 0.6667, 0.3624], ["C", 0.3333, 0.0, 0.3624], ["C", 0.1667, 0.1667, 0.3624], ["C", 0.3333, 0.5, 0.3624], ["C", 0.5, 0.8333, 0.3624], ["C", 0.5, 0.3333, 0.3624], ["C", 0.6667, 0.6667, 0.3624], ["C", 0.8333, 0.0, 0.3624], ["C", 0.6667, 0.1667, 0.3624], ["C", 0.8333, 0.5, 0.3624], ["C", 0.0, 0.8333, 0.3624], ["C", 0.0, 0.3333, 0.3624], ["H", 0.1667, 0.6667, 0.3392], ["H", 0.3333, 0.0, 0.3392], ["H", 0.1667, 0.1667, 0.3392], ["H", 0.3333, 0.5, 0.3392], ["H", 0.5, 0.8333, 0.3392], ["H", 0.5, 0.3333, 0.3392], ["H", 0.6667, 0.6667, 0.3392], ["H", 0.8333, 0.0, 0.3392], ["H", 0.6667, 0.1667, 0.3392], ["H", 0.8333, 0.5, 0.3392], ["H", 0.0, 0.8333, 0.3392], ["H", 0.0, 0.3333, 0.3392], ["Si", 0.0023, 0.5063, 0.9991], ["Si", 0.1713, 0.8377, 0.0011], ["Si", 0.0034, 0.0026, 0.9998], ["Si", 0.1661, 0.3335, 0.9985], ["Si", 0.3318, 0.665, 0.9984], ["Si", 0.3324, 0.1676, 0.0004], ["Si", 0.5006, 0.5023, 0.9998], ["Si", 0.6715, 0.8331, 0.9978], ["Si", 0.5059, 0.0063, 0.9996], ["Si", 0.6646, 0.3354, 0.001], ["Si", 0.8368, 0.6713, 0.0033], ["Si", 0.8351, 0.1724, 0.9983], ["C", 0.169, 0.6689, 0.0134], ["C", 0.3382, 0.0034, 0.0139], ["C", 0.167, 0.1682, 0.0135], ["C", 0.3337, 0.5017, 0.013], ["C", 0.5026, 0.8347, 0.011], ["C", 0.4993, 0.3353, 0.0139], ["C", 0.6674, 0.669, 0.014], ["C", 0.8344, 0.0031, 0.0118], ["C", 0.6691, 0.1704, 0.0136], ["C", 0.8338, 0.501, 0.0139], ["C", 0.0047, 0.8377, 0.0147], ["C", 0.0006, 0.3374, 0.0124], ["Si", 0.1671, 0.6664, 0.0544], ["Si", 0.3345, 0.0007, 0.0547], ["Si", 0.1665, 0.1669, 0.0544], ["Si", 0.333, 0.5002, 0.054], ["Si", 0.5005, 0.8332, 0.0536], ["Si", 0.4995, 0.3336, 0.0547], ["Si", 0.6661, 0.6673, 0.0547], ["Si", 0.8333, 0.0005, 0.0538], ["Si", 0.667, 0.1672, 0.0545], ["Si", 0.8335, 0.4995, 0.0548], ["Si", 0.0013, 0.8347, 0.0551], ["Si", 0.9999, 0.3341, 0.0538], ["C", 0.1667, 0.5, 0.0682], ["C", 0.3333, 0.8333, 0.0682], ["C", 0.1667, 1.0, 0.0682], ["C", 0.3333, 0.3333, 0.0682], ["C", 0.5, 0.6667, 0.0682], ["C", 0.5, 0.1667, 0.0682], ["C", 0.6667, 0.5, 0.0682], ["C", 0.8333, 0.8333, 0.0682], ["C", 0.6667, 1.0, 0.0682], ["C", 0.8333, 0.3333, 0.0682], ["C", 0.0, 0.6667, 0.0682], ["C", 0.0, 0.1667, 0.0682], ["Si", 0.1667, 0.5, 0.1093], ["Si", 0.3333, 0.8333, 0.1093], ["Si", 0.1667, 1.0, 0.1093], ["Si", 0.3333, 0.3333, 0.1093], ["Si", 0.5, 0.6667, 0.1093], ["Si", 0.5, 0.1667, 0.1093], ["Si", 0.6667, 0.5, 0.1093], ["Si", 0.8333, 0.8333, 0.1093], ["Si", 0.6667, 1.0, 0.1093], ["Si", 0.8333, 0.3333, 0.1093], ["Si", 0.0, 0.6667, 0.1093], ["Si", 0.0, 0.1667, 0.1093], ["C", 0.1667, 0.6667, 0.123], ["C", 0.3333, 0.0, 0.123], ["C", 0.1667, 0.1667, 0.123], ["C", 0.3333, 0.5, 0.123], ["C", 0.5, 0.8333, 0.123], ["C", 0.5, 0.3333, 0.123], ["C", 0.6667, 0.6667, 0.123], ["C", 0.8333, 0.0, 0.123], ["C", 0.6667, 0.1667, 0.123], ["C", 0.8333, 0.5, 0.123], ["C", 0.0, 0.8333, 0.123], ["C", 0.0, 0.3333, 0.123], ["Si", 0.1667, 0.6667, 0.1639], ["Si", 0.3333, 0.0, 0.1639], ["Si", 0.1667, 0.1667, 0.1639], ["Si", 0.3333, 0.5, 0.1639], ["Si", 0.5, 0.8333, 0.1639], ["Si", 0.5, 0.3333, 0.1639], ["Si", 0.6667, 0.6667, 0.1639], ["Si", 0.8333, 0.0, 0.1639], ["Si", 0.6667, 0.1667, 0.1639], ["Si", 0.8333, 0.5, 0.1639], ["Si", 0.0, 0.8333, 0.1639], ["Si", 0.0, 0.3333, 0.1639], ["C", 1.0, 0.5, 0.1774], ["C", 0.1667, 0.8333, 0.1774], ["C", 0.0, 0.0, 0.1774], ["C", 0.1667, 0.3333, 0.1774], ["C", 0.3333, 0.6667, 0.1774], ["C", 0.3333, 0.1667, 0.1774], ["C", 0.5, 0.5, 0.1774], ["C", 0.6667, 0.8333, 0.1774], ["C", 0.5, 1.0, 0.1774], ["C", 0.6667, 0.3333, 0.1774], ["C", 0.8333, 0.6667, 0.1774], ["C", 0.8333, 0.1667, 0.1774], ["Si", 1.0, 0.5, 0.2185], ["Si", 0.1667, 0.8333, 0.2185], ["Si", 0.0, 0.0, 0.2185], ["Si", 0.1667, 0.3333, 0.2185], ["Si", 0.3333, 0.6667, 0.2185], ["Si", 0.3333, 0.1667, 0.2185], ["Si", 0.5, 0.5, 0.2185], ["Si", 0.6667, 0.8333, 0.2185], ["Si", 0.5, 1.0, 0.2185], ["Si", 0.6667, 0.3333, 0.2185], ["Si", 0.8333, 0.6667, 0.2185], ["Si", 0.8333, 0.1667, 0.2185], ["C", 0.1667, 0.6667, 0.2322], ["C", 0.3333, 0.0, 0.2322], ["C", 0.1667, 0.1667, 0.2322], ["C", 0.3333, 0.5, 0.2322], ["C", 0.5, 0.8333, 0.2322], ["C", 0.5, 0.3333, 0.2322], ["C", 0.6667, 0.6667, 0.2322], ["C", 0.8333, 0.0, 0.2322], ["C", 0.6667, 0.1667, 0.2322], ["C", 0.8333, 0.5, 0.2322], ["C", 0.0, 0.8333, 0.2322], ["C", 0.0, 0.3333, 0.2322], ["H", 0.1667, 0.6667, 0.2554], ["H", 0.3333, 0.0, 0.2554], ["H", 0.1667, 0.1667, 0.2554], ["H", 0.3333, 0.5, 0.2554], ["H", 0.5, 0.8333, 0.2554], ["H", 0.5, 0.3333, 0.2554], ["H", 0.6667, 0.6667, 0.2554], ["H", 0.8333, 0.0, 0.2554], ["H", 0.6667, 0.1667, 0.2554], ["H", 0.8333, 0.5, 0.2554], ["H", 0.0, 0.8333, 0.2554], ["H", 0.0, 0.3333, 0.2554], ["O", 0.8333, 0.6622, 0.6315], ["Mg", 0.9559, 0.0117, 0.7045], ["O", 0.1609, 0.3286, 0.9642], ["O", 0.9567, 0.4482, 0.8081], ["O", 0.8208, 0.1808, 0.9628], ["O", 0.9873, 0.7969, 0.7958], ["Hf", 0.3196, 0.5032, 0.6601], ["O", 0.9118, 0.6684, 0.8552], ["O", 0.4083, 0.6785, 0.8465], ["O", 0.9973, 0.9875, 0.9643], ["Hf", 0.3776, 0.3659, 0.8717], ["O", 0.6852, 0.3366, 0.8597], ["Mg", 0.5462, 0.6129, 0.9284], ["O", 0.8518, 0.0808, 0.7311], ["O", 0.8399, 0.9837, 0.7867], ["Mg", 0.0013, 0.1059, 0.7621], ["Hf", 0.6624, 0.1527, 0.6599], ["O", 0.4944, 0.0031, 0.6298], ["Hf", 0.1433, 0.6955, 0.9332], ["Mg", 0.6678, 0.6663, 0.6569], ["Mg", 0.1882, 0.1537, 0.8286], ["O", 0.4928, 0.6355, 0.684], ["O", 0.5251, 0.9133, 0.7875], ["O", 0.4882, 0.1477, 0.677], ["O", 0.7148, 0.5988, 0.9178], ["O", 0.9843, 0.4863, 0.6306], ["O", 0.1655, 0.3315, 0.6306], ["O", 0.1399, 0.4628, 0.6848], ["O", 0.8427, 0.8385, 0.6811], ["Mg", 0.0159, 0.4582, 0.7669], ["Mg", 0.707, 0.9217, 0.8873], ["O", 0.0023, 0.5322, 0.9633], ["O", 0.3282, 0.1549, 0.6308], ["O", 0.0196, 0.9812, 0.8429], ["Mg", 0.0184, 0.6566, 0.8177], ["O", 0.2863, 0.9172, 0.7547], ["Mg", 0.4592, 0.3259, 0.9422], ["Hf", 0.5611, 0.6198, 0.7616], ["Hf", 0.3245, 0.7594, 0.768], ["O", 0.6578, 0.475, 0.6798], ["O", 0.3354, 0.1626, 0.9652], ["O", 0.2212, 0.706, 0.8055], ["Hf", 0.7657, 0.521, 0.8821], ["O", 0.6944, 0.8605, 0.8443], ["Mg", 0.883, 0.7504, 0.7159], ["O", 0.9942, 0.1684, 0.6788], ["O", 0.1773, 0.1489, 0.7857], ["O", 0.326, 0.6631, 0.9618], ["Mg", 0.4926, 0.8418, 0.9419], ["Mg", 0.9924, 0.8302, 0.6546], ["O", 0.4059, 0.9223, 0.86], ["Hf", 0.5284, 0.8963, 0.8299], ["Mg", 0.7928, 0.3044, 0.8293], ["Mg", 0.5683, 0.6469, 0.838], ["O", 0.0071, 0.7585, 0.9153], ["O", 0.6644, 0.6699, 0.8007], ["Hf", 0.8706, 0.8319, 0.9386], ["Hf", 0.5275, 0.1296, 0.8731], ["O", 0.6765, 0.8235, 0.6305], ["O", 0.4352, 0.4258, 0.7447], ["Mg", 0.8203, 0.985, 0.6539], ["Mg", 0.5027, 0.4678, 0.705], ["O", 0.6604, 0.339, 0.9646], ["Hf", 0.3228, 0.9677, 0.6581], ["Mg", 0.9956, 0.3308, 0.6515], ["Mg", 0.1685, 0.1659, 0.6563], ["Mg", 0.2534, 0.5424, 0.8214], ["Mg", 0.1415, 0.9501, 0.7734], ["O", 0.0822, 0.3157, 0.7508], ["O", 0.6765, 0.8217, 0.9609], ["O", 0.5337, 0.7788, 0.7411], ["Mg", 0.2178, 0.9411, 0.7172], ["O", 0.3322, 0.8589, 0.9184], ["O", 0.8435, 0.6788, 0.9682], ["O", 0.5783, 0.5132, 0.8641], ["O", 0.9592, 0.6445, 0.6928], ["Mg", 0.2335, 0.4634, 0.9347], ["O", 0.6516, 0.1067, 0.8375], ["Hf", 0.9587, 0.2861, 0.7141], ["O", 0.3277, 0.6497, 0.6308], ["O", 0.4994, 0.1913, 0.9153], ["Mg", 0.9937, 0.8598, 0.8772], ["O", 0.6601, 0.9913, 0.6795], ["O", 0.3593, 0.5612, 0.7841], ["O", 0.5198, 0.0195, 0.963], ["O", 0.1661, 0.9912, 0.6787], ["O", 0.8237, 0.1577, 0.6301], ["O", 0.3395, 0.3374, 0.677], ["O", 0.2502, 0.3622, 0.8403], ["O", 0.4947, 0.4975, 0.631], ["Mg", 0.3479, 0.0162, 0.9431], ["Mg", 0.3592, 0.7399, 0.8858], ["Mg", 0.7805, 0.4682, 0.7129], ["Mg", 0.8357, 0.5011, 0.655], ["O", 0.1607, 0.8346, 0.6302], ["O", 0.0393, 0.945, 0.735], ["O", 0.187, 0.8472, 0.9658], ["O", 0.1877, 0.5742, 0.9067], ["O", 0.834, 0.3218, 0.6797], ["Mg", 0.2667, 0.3546, 0.7682], ["Hf", 0.859, 0.8592, 0.8146], ["Hf", 0.6981, 0.2078, 0.9341], ["O", 0.8741, 0.9153, 0.9004], ["O", 0.3708, 0.4132, 0.9131], ["O", 0.6647, 0.3247, 0.6306], ["O", 0.8661, 0.3787, 0.7365], ["O", 0.534, 0.763, 0.9069], ["O", 0.81, 0.4025, 0.9129], ["Mg", 0.8149, 0.5185, 0.9462], ["O", 0.1656, 0.6186, 0.7426], ["O", 0.6633, 0.0794, 0.8995], ["Mg", 0.509, 0.8171, 0.6983], ["O", 0.5028, 0.5002, 0.9645], ["Mg", 0.1373, 0.6352, 0.7009], ["Mg", 0.688, 0.9669, 0.7596], ["Mg", 0.4963, 0.325, 0.654], ["O", 0.3613, 0.181, 0.8601], ["O", 0.3122, 0.8347, 0.6911], ["O", 0.9997, 0.0006, 0.631], ["O", 0.7102, 0.6087, 0.7352]]}, "definitions": "The barrier for holes is the channel's valence edge less the insulator's, and that for electrons is the insulator's conduction edge less the channel's. By our own rule, the glass's valence edge passes over one filled level for every 20 anions, which in oxides usually puts it 0.2 to 0.7 eV under the highest, and with nitrogen can put it further. Its conduction edge passes over up to as many empty levels that are spread over fewer than ten atoms.", "run_times": ["r²SCAN and HSE06 on the channel's crystal (8 atoms): 8 s on 16 vCPUs (Intel Xeon).", "melt, quench and vibrations of the glass with PET-MAD, 6 runs (115 atoms): 2,476 to 5,601 s each on 4 vCPUs (AMD EPYC).", "r²SCAN relaxation of the glass in the DFT code, 6 runs (115 atoms): 113 to 581 s each on 16 vCPUs (AMD EPYC, Intel Xeon).", "levels of the glass in the DFT code, once with HSE06 and twice with dielectric-dependent PBE0, 6 runs (115 atoms): 352 to 670 s each on 16 vCPUs (AMD EPYC, Intel Xeon).", "melt and quench of the insulator on the channel with PET-MAD, 10 runs (288 atoms): 747 to 1,734 s each on 16 vCPUs (AMD EPYC, Intel Xeon).", "r²SCAN relaxation of the stack in the DFT code, 10 runs (384 atoms): 267 to 905 s each on 16 vCPUs (Intel Xeon)."]}